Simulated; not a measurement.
{"formula": "AsO2", "space_group": "Pnma", "property": "Seebeck coefficient against doping and temperature", "of": {"carriers": "electrons"}, "method": {"name": "Boltzmann equation at a constant relaxation time, on HSE06's bands with spin–orbit coupling, as our own script fitted them to its levels and r²SCAN's", "program": "Our DFT code and BoltzTraP2 26.3.1", "known_error": "In our only tests with gaps over 1 eV in r²SCAN, on three oxides and TiCoSb, whose gaps reach 2.2 eV, it fell short of all 14 measured coefficients, typically by a third."}, "notes": ["BoltzTraP2 interpolated the bands from 193 k-points that symmetry leaves distinct, and misses further points near the edges by about 2 meV.", "Each mass is that of one parabolic band with as many electrons and the same conductivity or Seebeck coefficient.", "The values without an axis are for grains of all orientations side by side.", "While one sign of carrier conducts, the coefficient depends on how the relaxation time changes with energy, and not on its length. The second set of values has scattering in proportion to the density of states, which in doped crystals missed measurements by more, nearly always falling short, and sometimes had the wrong sign.", "The highest power factor is sought among the dopings of 10¹⁷ to 10²¹ per cm³ that give the coefficient the carriers' own sign, and leave the Fermi level within 0.5 eV of the gap.", "Doping only moves the Fermi level in the static crystal's bands, which is crude at 10²¹ per cm³. Phonon drag and polarons are left out, and whether the crystal can be so doped or so heated isn't calculated.", "The remaining notes are on the crystal's structure and ground state.", "The gap in r²SCAN+rVV10 is typically 20 to 30% too narrow, by our tests."], "caution": "The crystal's structure or ground state is in some doubt; see the notes after the results.", "structure": {"cell": {"a": 8.458, "b": 5.242, "c": 7.251}, "sites": [["As", "4c", 0.0722, 0.25, 0.1731], ["As", "4c", 0.2665, 0.25, 0.8044], ["O", "4c", 0.2495, 0.25, 0.0555], ["O", "4c", 0.4069, 0.25, 0.4434], ["O", "8d", 0.0846, 0.5045, 0.321]], "relaxed_in": "r²SCAN+rVV10", "starting_structure": "a measured one from the Crystallography Open Database"}, "values": {"net_doping_per_cm3": [1e+18, 1e+19, 1e+20, 1e+21], "seebeck_coefficient_microvolt_per_K": {"300 K": [-580, -382, -193, -54], "600 K": [-668, -470, -275, -105], "900 K": [-720, -521, -325, -144]}, "seebeck_coefficient_with_scattering_by_density_of_states_microvolt_per_K": {"300 K": [-526, -329, -143, -28], "600 K": [-614, -416, -223, -64], "900 K": [-667, -469, -274, -99]}, "seebeck_coefficient_by_axis_microvolt_per_K": {"a": {"300 K": [-559, -361, -170, -50], "600 K": [-654, -456, -264, -130], "900 K": [-736, -538, -344, -187]}, "b": {"300 K": [-579, -381, -192, -48], "600 K": [-663, -464, -269, -96], "900 K": [-711, -513, -316, -134]}, "c": {"300 K": [-593, -395, -206, -62], "600 K": [-682, -484, -288, -111], "900 K": [-726, -528, -330, -141]}}, "conductivity_over_relaxation_time_1e18_per_ohm_m_s": {"300 K": [0.029, 0.28, 2.8, 21], "600 K": [0.024, 0.24, 2.4, 20], "900 K": [0.021, 0.21, 2.1, 18]}, "conductivity_over_relaxation_time_by_axis_1e18_per_ohm_m_s": {"a": {"300 K": [0.013, 0.13, 1.2, 6.4], "600 K": [0.0096, 0.095, 0.91, 6.9], "900 K": [0.0084, 0.083, 0.82, 7.5]}, "b": {"300 K": [0.048, 0.48, 4.6, 34], "600 K": [0.04, 0.4, 3.9, 31], "900 K": [0.034, 0.34, 3.3, 28]}, "c": {"300 K": [0.024, 0.25, 2.5, 23], "600 K": [0.024, 0.24, 2.3, 22], "900 K": [0.022, 0.22, 2.1, 20]}}, "fermi_level_above_the_conduction_band_bottom_eV": {"300 K": [-0.11, -0.05, 0.02, 0.16], "600 K": [-0.28, -0.16, -0.04, 0.14], "900 K": [-0.47, -0.29, -0.11, 0.12]}, "conductivity_mass_in_electron_masses": {"300 K": [0.99, 0.99, 1.0, 1.3], "600 K": [1.2, 1.2, 1.2, 1.4], "900 K": [1.3, 1.3, 1.3, 1.5]}, "seebeck_mass_in_electron_masses": {"300 K": [2.0, 2.0, 1.9, 1.8], "600 K": [1.9, 1.9, 1.9, 1.9], "900 K": [1.9, 1.9, 1.9, 1.9]}, "highest_power_factor_over_relaxation_time_1e10_W_per_m_K2_s": {"300 K": 11, "600 K": 25, "900 K": 38}, "doping_at_that_power_factor_per_cm3": {"300 K": 2e+20, "600 K": 4e+20, "900 K": 8e+20}, "seebeck_coefficient_at_that_power_factor_microvolt_per_K": {"300 K": -146, "600 K": -158, "900 K": -163}, "gap_of_these_bands_eV": 5.53}, "ground_state": {"method": "r²SCAN+rVV10", "program": "our DFT code", "energy_above_hull_meV_per_atom": 0, "magnetic_order": "none"}, "notes_on_the_results": {"notes": ["The bands are r²SCAN's, corrected by a fit to HSE06's own levels at 50 k-points. Near the edges the fit misses a point that is left out of it by about 19 meV, on average.", "The bands have a gap of 5.53 eV, against a gap of 4.51 eV in r²SCAN with spin–orbit coupling.", "Within 0.3 eV of their bottom, the conduction bands have minima at the zone-boundary point k = (0.5, 0, 0) (one valley, shared by 2 bands). Here k is in the reciprocal axes of the conventional cell. Near the valence band's top the fit misses one of HSE06's own levels by 78 meV. Valleys with a barrier of under 15 meV between them count as one.", "The remaining notes are on the crystal's structure and ground state.", "Only estimates put some other structures of this formula higher, so one may still be lower. They rest partly on a stored DFT result in ABINIT's r²SCAN, shifted by a fit to the scale of our DFT code's r²SCAN+rVV10, and partly on structures that a learned potential relaxed, and DFT didn't."]}, "run_times": {"this_property": ["Our DFT code, r²SCAN single point, 2 runs (24 atoms): 12 s (36 k-points) and 29 s (120 k-points) on 4 vCPUs (AMD EPYC).", "Our DFT code, r²SCAN single point with band energies, 3 runs (24 atoms, 36 k-points): from 8 s (bands at 27 k-points) to 12 s (bands at 66 k-points) on 16 vCPUs (AMD EPYC), summing to 31 s.", "Our DFT code, r²SCAN+SOC single point with band energies, 7 runs (24 atoms, 36 k-points): from 9 s (bands at 5 k-points) to 56 s (bands at 68 k-points) on 16 vCPUs (AMD EPYC), summing to 3.6 min.", "Gaussian-process model of a hybrid's correction to the bands, 4 runs: 1 to 2 s each on 4 vCPUs (Intel Xeon), summing to 7 s.", "Our DFT code, HSE06+SOC single point with band energies, 7 runs (24 atoms, 18 k-points, bands at 6 k-points, light settings): 77 s to 1.7 min each on 32 vCPUs (AMD EPYC), summing to 11 min.", "BoltzTraP2, band interpolation and Boltzmann transport (24 atoms, 17 bands, 193 irreducible k-points): 6 s on 4 vCPUs (Intel Xeon).", "BoltzTraP2, band interpolation and search for valleys (24 atoms, 17 bands, 193 irreducible k-points): 2 s on 4 vCPUs (Intel Xeon).", "Together these used 6.9 vCPU-hours."]}}